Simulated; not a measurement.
{"formula": "Pt3Te4", "space_group": "R-3m", "property": "plasma frequency and Fermi velocity", "method": {"name": "r²SCAN+rVV10", "program": "The DFT code and BoltzTraP2 26.3.1", "known_error": "In our tests on 28 metals, its plasma frequencies missed the measured ones by 13% in the median and were mostly too high, most of all in the magnets Fe and FeSn, at 1.7 and 2.6 times the measured."}, "notes": ["BoltzTraP2 interpolated the bands from 338 irreducible k-points. The sums over the Fermi surface are at 300 K, without spin–orbit coupling. The plasma frequency is Drude's, unscreened. All electrons are taken to have one mean free path λ, which isn't calculated. Correlations that make electrons heavier are left out."], "structure": {"cell": {"a": 3.996, "c": 35.966}, "sites": [["Pt", "3a", 0, 0, 0], ["Pt", "6c", 0, 0, 0.1464], ["Te", "6c", 0, 0, 0.2949], ["Te", "6c", 0, 0, 0.4459]], "relaxed_in": "r²SCAN+rVV10", "starting_structure": "a measured one from the Crystallography Open Database"}, "values": {"plasma_frequency_eV": 4.47, "rms_fermi_velocity_1e5_m_per_s": 7.77, "resistivity_times_mean_free_path_1e-16_ohm_m2": 19.8, "lowest_plasma_frequency_eV": 3.06, "highest_plasma_frequency_eV": 5.03, "resistivity_times_mean_free_path_along_best_axis_1e-16_ohm_m2": 15.8, "resistivity_times_mean_free_path_along_worst_axis_1e-16_ohm_m2": 40.7}, "ground_state": {"method": "r²SCAN+rVV10", "program": "dft", "energy_above_hull_meV_per_atom": 0, "magnetic_order": "none"}, "notes_on_the_results": {"notes": ["The plasma frequency is 5.03 eV in the ab plane and 3.06 along c, with a root mean square of 4.47.", "The resistivity times λ is 15.8 × 10⁻¹⁶ Ω m² in the ab plane and 40.7 along c, with a harmonic mean of 19.8."]}, "run_times": {"this_property": ["r²SCAN+rVV10 single point with band energies (7 atoms, 338 k-points, bands at 49 k-points): 11 s on 4 vCPUs (AMD EPYC).", "r²SCAN+rVV10 single point with band energies, 4 runs (7 atoms, 338 k-points): from 8 s (bands at 320 k-points) to 25 s (bands at 338 k-points) on 16 vCPUs (AMD EPYC), summing to 60 s.", "BoltzTraP2, band interpolation and Boltzmann transport, 3 runs (7 atoms, 4 bands): from 5 s (49 irreducible k-points) to 7 s (338 irreducible k-points) on 4 vCPUs (AMD EPYC), summing to 19 s.", "Together these used 18 vCPU-minutes."]}}